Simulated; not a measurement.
{"formula": "YSn4", "space_group": "Imma", "property": "optical response and colour of a metal", "method": {"name": "r²SCAN", "program": "dft", "known_error": "In our tests on 21 metals, its reflectance near 633 nm missed the measured one by 4 percentage points in the median, but by 19 to 28 in copper, TiN and AuAl₂, and in an earlier test by 38 in VN."}, "notes": ["The spectrum is that of independent particles, without local fields or spin–orbit coupling. The free electrons' damping isn't calculated, but taken as 0.1 eV. The transitions between bands are smeared by 0.1 eV, and their lifetimes, which would smooth peaks and dips, are left out.", "A reflectance is a flat surface's at normal incidence, and the colour is that of its mirror reflection in daylight. They and ε are means over polarisations. The film is free-standing and has that mean ε, and the sunlight is AM1.5G. The sphere is far smaller than the wavelength, and a value for a range is a mean over photon energy.", "The lowest plasmon is taken as the first energy at which ε₁ rises through zero with an ε₂ under 2, or under 5 if that zero is sharp. The strongest peak of energy loss can lie far higher. Over 8 eV ε₁ often grazes zero, so the plasmon can be many eV wide, and another zero could have counted. Its energy hasn't been tested against measurement.", "The remaining notes are on the crystal's structure and ground state.", "r²SCAN puts grey tin, the reference for Sn, about 0.1 eV per atom too far below white tin, the metal (against the real difference in Mehl et al., arXiv:2010.07168). So a metal's formation energy can be about 0.1 eV too high for each Sn atom, as our fit to measured intermetallics also finds, with a wide scatter. That changes its energy above the hull only where elemental Sn is a competing phase."], "structure": {"cell": {"a": 4.492, "b": 6.441, "c": 18.457}, "sites": [["Y", "4e", 0, 0.25, 0.4101], ["Sn", "4a", 0, 0, 0], ["Sn", "4e", 0, 0.25, 0.5967], ["Sn", "8h", 0, 0.0096, 0.8079]], "relaxed_in": "r²SCAN", "starting_structure": "a calculated one from the Alexandria database"}, "values": {"unscreened_plasma_energy_of_free_electrons_eV": 4.92, "least_unscreened_plasma_energy_over_polarisations_eV": 4.83, "polarisation_of_plasmon_and_onset": "none, as they are those of the mean ε", "lowest_plasmon_eV": 13.76, "interband_onset_eV": null, "reflectance_percent": {"450 nm": 70, "550 nm": 74, "633 nm": 76, "650 nm": 77}, "permittivity_at_633_nm": {"ε1": -23, "ε2": 25}, "interband_ε2": {"0.5 eV": 153, "0.75 eV": 104, "1 eV": 78, "1.25 eV": 59, "1.5 eV": 42, "2 eV": 24, "3 eV": 13, "5 eV": 5.2}, "plasmonic_quality_−ε1/ε2_at_633_nm": 0.91, "colour_CIELAB": {"L*": 89, "a*": 1, "b*": 3, "C*": 3}, "sunlight_absorbed_by_an_opaque_piece_percent": 23, "daylight_through_a_10_nm_film_percent": 16, "width_of_hyperbolic_range_eV": 0.0, "absorption_of_a_small_sphere_in_water_um2_per_um3": {"400 to 700 nm": 10, "700 to 1350 nm": 2.1}, "mean_interband_ε2_from_800_to_2500_nm": 82}, "ground_state": {"method": "r²SCAN", "program": "dft", "energy_above_hull_meV_per_atom": 109, "magnetic_order": "none"}, "notes_on_the_results": {"notes": ["The free electrons' plasma energy is 4.92 eV (4.9 along a, 5.0 along b and 4.8 along c). With the transitions between bands, the lowest plasmon lies at 13.76 eV, where the mean ε₁ rises through zero and ε₂, with the free electrons' part, is 0.16.", "The mean ε₂ of the transitions between bands is already over 1 at 0.3 eV, the lowest energy that is looked at, so no onset is given. A clear window, in which it stays under 1 just above the plasmon, is looked for only where the plasmon lies under 5 eV.", "At 633 nm, depending on the polarisation, it reflects 73% along a, 78% along b and 77% along c, a contrast of 4 points by the unrounded values.", "The absorption of a small sphere of it in water has no strong, clear peak between 0.5 and 5 eV, but rises to 78 μm² per μm³ by 5 eV. The sphere's plasmon needs ε₁ near −3.5 and a small ε₂."]}, "run_times": {"this_property": ["r²SCAN single point with independent-particle optics (10 atoms, 240 k-points, 120-point k-mesh for the optics, 153 bands, k·p interpolation between the k-points): 2.4 min on 4 vCPUs (AMD EPYC)."]}}